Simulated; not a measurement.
{"formula": "C17H12F12N12", "space_group": "I-4", "property": "electric field gradients and quadrupole couplings", "method": {"name": "r²SCAN+rVV10", "program": "dft", "known_error": "In our tests on 74 crystals, 83 quadrupole couplings of various elements lay typically 10% from the measured ones, and within 25% four times in five, though small ones can be far off."}, "notes": ["The gradients are for atoms at rest. Vzz is the tensor's principal value of largest size. A coupling is the size of eQVzz/h, for the isotope's tabulated quadrupole moment Q (Stone, IAEA, INDC(NDS)-0833, 2021). A site's number counts its element's sites in the structure's order.", "Our tests had no ²H, and no ¹⁴N in a molecule. Where water or a CH₃, NH₃ or NH₄ group turns, a measured coupling is an average, and can be far smaller.", "The remaining notes are on the crystal's structure and ground state.", "In a crystal of molecules, the gap in r²SCAN+rVV10 was typically 35 to 45% narrower than by G₀W₀ in our tests."], "caution": "Some of these results are doubtful; see the notes after them.", "structure": {"cell": {"a": 11.66, "c": 7.951}, "sites": [["C", "2a", 0, 0, 0], ["C", "8g", 0.0293, 0.3036, 0.4546], ["C", "8g", 0.0665, 0.9198, 0.8809], ["C", "8g", 0.0993, 0.7102, 0.9285], ["C", "8g", 0.154, 0.3223, 0.473], ["H", "8g", 0.0091, 0.8859, 0.7852], ["H", "8g", 0.032, 0.1342, 0.1821], ["H", "8g", 0.0341, 0.682, 0.8425], ["N", "8g", 0.1186, 0.8214, 0.9621], ["N", "8g", 0.1664, 0.2045, 0.9249], ["N", "8g", 0.2315, 0.2602, 0.3849], ["F", "8g", -0.007, 0.3199, 0.2954], ["F", "8g", -0.0021, 0.1957, 0.4963], ["F", "8g", 0.03, 0.6239, 0.5534]], "relaxed_in": "r²SCAN+rVV10", "starting_structure": "a measured one from the Crystallography Open Database"}, "values": {"sites": {"C1": {"Vzz_1e21_V_per_m2": 0.07, "asymmetry": 0.0}, "C2": {"Vzz_1e21_V_per_m2": -3.9, "asymmetry": 0.05}, "C3": {"Vzz_1e21_V_per_m2": 3.54, "asymmetry": 0.44}, "C4": {"Vzz_1e21_V_per_m2": -2.63, "asymmetry": 0.23}, "C5": {"Vzz_1e21_V_per_m2": 0.59, "asymmetry": 0.74}, "H1": {"Vzz_1e21_V_per_m2": 2.67, "asymmetry": 0.11, "isotope": "2H", "quadrupole_coupling_size_MHz": 0.185, "highest_NQR_line_MHz": 0.143}, "H2": {"Vzz_1e21_V_per_m2": 2.67, "asymmetry": 0.07, "isotope": "2H", "quadrupole_coupling_size_MHz": 0.185, "highest_NQR_line_MHz": 0.142}, "H3": {"Vzz_1e21_V_per_m2": 2.97, "asymmetry": 0.08, "isotope": "2H", "quadrupole_coupling_size_MHz": 0.205, "highest_NQR_line_MHz": 0.158}, "N1": {"Vzz_1e21_V_per_m2": -5.53, "asymmetry": 0.51, "Vzz_axis": "at 87° to its shortest bond (to C)", "isotope": "14N", "quadrupole_coupling_size_MHz": 2.73, "highest_NQR_line_MHz": 2.4}, "N2": {"Vzz_1e21_V_per_m2": -8.38, "asymmetry": 0.93, "Vzz_axis": "at 46° to its shortest bond (to N)", "isotope": "14N", "quadrupole_coupling_size_MHz": 4.14, "highest_NQR_line_MHz": 4.07}, "N3": {"Vzz_1e21_V_per_m2": -9.69, "asymmetry": 0.17, "Vzz_axis": "at 64° to its shortest bond (to N)", "isotope": "14N", "quadrupole_coupling_size_MHz": 4.79, "highest_NQR_line_MHz": 3.79}, "F1": {"Vzz_1e21_V_per_m2": 27.4, "asymmetry": 0.07}, "F2": {"Vzz_1e21_V_per_m2": 27.4, "asymmetry": 0.08}, "F3": {"Vzz_1e21_V_per_m2": 27.5, "asymmetry": 0.06}}}, "ground_state": {"method": "r²SCAN+rVV10", "program": "dft", "energy_above_hull_meV_per_atom": 316, "magnetic_order": "none"}, "notes_on_the_results": {"notes": ["By Löwdin's projections, N1's p orbital along the axis of Vzz holds 1.43 electrons, and the two across it 1.14 each on average; N2's p orbital along the axis of Vzz holds 1.46 electrons, and the two across it 1.07 each on average; N3's p orbital along the axis of Vzz holds 1.55 electrons, and the two across it 1.08 each on average. These counts move charge from anions to cations, so they compare only between sites with like neighbours, and to about 0.03 electron. In our tests such counts followed large changes of a gradient, but not always those of about 10%.", "Where the asymmetry is near 1, Vzz's sign and axis say little.", "The remaining notes are on the crystal's structure and ground state.", "Its volume ends 7% smaller than in the measured structure from which it began. The calculation leaves out thermal and zero-point expansion."]}, "run_times": {"this_property": ["r²SCAN+rVV10 single point with electric field gradients (53 atoms, 96 k-points): 27 s on 16 vCPUs (AMD EPYC).", "r²SCAN+rVV10 single point (53 atoms, 96 k-points): 31 s on 16 vCPUs (AMD EPYC).", "Together these used 15 vCPU-minutes."]}}